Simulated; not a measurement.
{"formula": "Y3Fe7Cu2", "space_group": "R-3m", "property": "plasma frequency and Fermi velocity", "method": {"name": "r²SCAN", "program": "The DFT code and BoltzTraP2 26.3.1", "known_error": "In our tests on 28 metals, its plasma frequencies missed the measured ones by 13% in the median and were mostly too high, most of all in the magnets Fe and FeSn, at 1.7 and 2.6 times the measured."}, "notes": ["BoltzTraP2 interpolated the bands from 826 irreducible k-points. The sums over the Fermi surface are at 300 K, without spin–orbit coupling. The plasma frequency is Drude's, unscreened. All electrons are taken to have one mean free path λ, which isn't calculated. Correlations that make electrons heavier are left out.", "These are the figures of the magnetic order that is given, and can change much with that order.", "The remaining notes are on the crystal's structure and ground state.", "r²SCAN puts the magnetic metals Cr, Fe and Co too low in energy beside many of their compounds, so one that has been made can seem unstable, most of all where that element is among its competing phases.", "r²SCAN can give a metal moments that are too large, or that the real one lacks, and can choose the wrong order."], "caution": "The crystal's structure or ground state is in some doubt; see the notes after the results.", "structure": {"cell": {"a": 5.107, "c": 25.104}, "sites": [["Y", "3a", 0, 0, 0], ["Y", "6c", 0, 0, 0.1415], ["Fe", "3b", 0, 0, 0.5], ["Fe", "18h", 0.1686, 0.8314, 0.2505], ["Cu", "6c", 0, 0, 0.3321]], "relaxed_in": "r²SCAN", "starting_structure": "a calculated one from the Alexandria database"}, "values": {"plasma_frequency_eV": 3.14, "rms_fermi_velocity_1e5_m_per_s": 2.87, "resistivity_times_mean_free_path_1e-16_ohm_m2": 18.5, "lowest_plasma_frequency_eV": 2.97, "highest_plasma_frequency_eV": 3.46, "resistivity_times_mean_free_path_along_best_axis_1e-16_ohm_m2": 16.7, "resistivity_times_mean_free_path_along_worst_axis_1e-16_ohm_m2": 19.5, "spin_polarisation_of_current_percent": 64}, "ground_state": {"method": "r²SCAN", "program": "dft", "energy_above_hull_meV_per_atom": 104, "magnetic_order": "ferromagnetic", "kind_of_order_is_decided_in_this_method": false}, "notes_on_the_results": {"notes": ["The plasma frequency is 2.97 eV in the ab plane and 3.46 along c, with a root mean square of 3.14.", "The resistivity times λ is 19.5 × 10⁻¹⁶ Ω m² in the ab plane and 16.7 along c, with a harmonic mean of 18.5.", "The mean plasma frequency is 2.85 eV for the majority spin and 1.32 eV for the minority spin, which add in squares. In these sums the two spins have 0.19 and 0.53 states per eV and atom, with root-mean-square velocities of 5.06 and 1.41 × 10⁵ m/s. With one relaxation time, the current's spin polarisation is 64%, in favour of the majority spin.", "The remaining notes are on the crystal's structure and ground state.", "The magnetic order is undecided, since the lowest states are too close to rank with confidence."]}, "run_times": {"this_property": ["r²SCAN single point with band energies, 9 runs (12 atoms, 512 k-points, spin-polarised): from 27 s (bands at 132 k-points) to 1.8 min (bands at 320 k-points) on 16 vCPUs, summing to 9.6 min.", "BoltzTraP2, band interpolation and Boltzmann transport, 4 runs (12 atoms, 15 bands): from 6 s (58 irreducible k-points) to 12 s (826 irreducible k-points) on 4 vCPUs (AMD EPYC), summing to 32 s.", "Together these used 2.6 vCPU-hours."]}}